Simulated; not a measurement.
{"formula": "LaCo3Ga2", "space_group": "P6/mmm", "property": "optical response and colour of a metal", "method": {"name": "r²SCAN", "program": "dft", "known_error": "In our tests on 21 metals, its reflectance near 633 nm missed the measured one by 4 percentage points in the median, but by 19 to 28 in copper, TiN and AuAl₂, and in an earlier test by 38 in VN."}, "notes": ["The spectrum is that of independent particles, without local fields or spin–orbit coupling. The free electrons' damping isn't calculated, but taken as 0.1 eV. The transitions between bands are smeared by 0.1 eV, and their lifetimes, which would smooth peaks and dips, are left out.", "A reflectance is a flat surface's at normal incidence, and the colour is that of its mirror reflection in daylight. They and ε are means over polarisations. The film is free-standing and has that mean ε, and the sunlight is AM1.5G. The sphere is far smaller than the wavelength, and a value for a range is a mean over photon energy.", "These are the figures of the magnetic order that is given, and can change much with that order. The plasma energy and colour can be far off if the moments are false. r²SCAN misplaces the f levels of La, so the transitions from or to them are unreliable.", "The lowest plasmon is taken as the first energy at which ε₁ rises through zero with an ε₂ under 2, or under 5 if that zero is sharp. The strongest peak of energy loss can lie far higher. Over 8 eV ε₁ often grazes zero, so the plasmon can be many eV wide, and another zero could have counted. Its energy hasn't been tested against measurement.", "The remaining notes are on the crystal's structure and ground state.", "A crystal with this formula and space group has been made, but this one began from another, predicted structure, and needn't have the same arrangement of atoms.", "r²SCAN puts the magnetic metals Cr, Fe and Co too low in energy beside many of their compounds, so one that has been made can seem unstable, most of all where that element is among its competing phases.", "r²SCAN can give a metal moments that are too large, or that the real one lacks, and can choose the wrong order."], "structure": {"cell": {"a": 5.379, "c": 3.786}, "sites": [["La", "1a", 0, 0, 0], ["Co", "3g", 0.5, 0, 0.5], ["Ga", "2c", "1/3", "2/3", 0]], "relaxed_in": "r²SCAN", "starting_structure": "a calculated one from the Alexandria database"}, "values": {"unscreened_plasma_energy_of_free_electrons_eV": 2.79, "least_unscreened_plasma_energy_over_polarisations_eV": 2.41, "polarisation_of_plasmon_and_onset": "along c", "lowest_plasmon_eV": 14.32, "interband_onset_eV": null, "reflectance_percent": {"450 nm": 49, "550 nm": 57, "633 nm": 56, "650 nm": 57}, "permittivity_at_633_nm": {"ε1": -0.96, "ε2": 22}, "interband_ε2": {"0.5 eV": 60, "0.75 eV": 47, "1 eV": 35, "1.25 eV": 35, "1.5 eV": 29, "2 eV": 22, "3 eV": 14, "5 eV": 7.6}, "plasmonic_quality_−ε1/ε2_at_633_nm": 0.04, "colour_CIELAB": {"L*": 79, "a*": -1, "b*": 6, "C*": 6}, "sunlight_absorbed_by_an_opaque_piece_percent": 43, "daylight_through_a_10_nm_film_percent": 22, "width_of_hyperbolic_range_eV": 0.0, "absorption_of_a_small_sphere_in_water_um2_per_um3": {"400 to 700 nm": 15, "700 to 1350 nm": 4.4}, "mean_interband_ε2_from_800_to_2500_nm": 40}, "ground_state": {"method": "r²SCAN", "program": "dft", "energy_above_hull_meV_per_atom": 176, "magnetic_order": "antiferromagnetic"}, "notes_on_the_results": {"notes": ["The free electrons' plasma energy is 2.79 eV (2.4 across c and 3.4 along c). The plasmon is given for light polarised along c, where the crystal conducts best. That polarisation's ε₁ first rises through zero at 0.38 eV, but with an ε₂ of 64 that is too damped to count as a plasmon. The lowest zero that is sharp, or has little loss, is the plasmon at 14.32 eV.", "For light polarised along c, the ε₂ of the transitions between bands is already over 1 at 0.3 eV, the lowest energy that is looked at, so no onset is given. A clear window, in which it stays under 1 just above the plasmon, is looked for only where the plasmon lies under 5 eV.", "At 633 nm, by axis, ε is 0.13 + 19i across c and −3.1 + 28i along c. Depending on the polarisation, it reflects 53% across c and 61% along c, a contrast of 8 points.", "The absorption of a small sphere of it in water has no strong, clear peak between 0.5 and 5 eV, but rises to 64 μm² per μm³ by 5 eV. The sphere's plasmon needs ε₁ near −3.5 and a small ε₂.", "From 2.48 eV to 3.02 eV, ε₁ is negative for one polarisation and positive for another, and that is the widest of several such stretches. But to count as hyperbolic it has to be larger in size than ε₂ in both, and no such range is 0.05 eV wide. Within that stretch it comes nearest at 2.84 eV, where ε is 2.6 + 14i across c and −6.3 + 14i along c.", "The remaining notes are on the crystal's structure and ground state.", "Another structure of this formula, one built by analogy with a form of CeCo₃Ga₂, in space group P-62m, lies 29 meV per atom below the crystal."]}, "run_times": {"this_property": ["r²SCAN single point with independent-particle optics (12 atoms, 567 k-points, 201 bands, k·p interpolation between the k-points, spin-polarised): 96 s on 16 vCPUs (Intel Xeon)."]}}